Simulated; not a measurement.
{"formula": "Ca2AuZn2P3", "space_group": "P6_3/mmc", "property": "relaxed structure and formation energy", "method": {"name": "r²SCAN", "program": "dft", "known_error": "On compounds other than oxides and halides in our tests, it missed measured formation enthalpies by 0.06 eV per atom and volumes by 1.6% on average. Its competing phases and elements may have used any of our builds. Put on one zero, their energies agreed within 0.13 meV per atom in nine of ten, but about one magnetic run in fifty ended in another state."}, "notes": ["A learned potential took the relaxation's first steps, and DFT finished it. No distortion of lower symmetry was looked for, except any that an order of spins or orbitals brings, so the crystal may be unstable against one.", "The values with spin–orbit coupling rest on a further run, with no atom moved. All the others leave it out.", "The hull is built from a list of measured and predicted phases of these elements, in the same method. Most of those were relaxed by a learned potential and then loosely by DFT, which in a few left the potential's cell as it was.", "In our tests the cohesive energies of 22 transition metals missed by 0.4 eV per atom on average, and a compound carries its elements' errors in proportion.", "A label such as P1 counts that element's sites, in the structure's order.", "Our list of phases has no other structure of this formula, so none was compared."], "caution": "Some of these results are doubtful; see the notes after them.", "structure": {"cell": {"a": 4.14, "c": 21.458}, "sites": [["Ca", "4e", 0, 0, 0.1556], ["Au", "2c", "1/3", "2/3", 0.25], ["Zn", "4f", "1/3", "2/3", 0.5422], ["P", "2d", "1/3", "2/3", 0.75], ["P", "4f", "1/3", "2/3", 0.0736]], "relaxed_in": "r²SCAN", "before_relaxation": {"source": "a calculated one, made by putting other elements into a structure from the Materials Project or the Crystallography Open Database and relaxing it with the learned potential PET-OMat", "space_group": "P6_3/mmc", "cell": {"a": 4.157, "c": 21.847}, "sites": [["Ca", "4e", 0, 0, 0.1548], ["Au", "2c", "1/3", "2/3", 0.25], ["Zn", "4f", "1/3", "2/3", 0.5421], ["P", "2d", "1/3", "2/3", 0.75], ["P", "4f", "1/3", "2/3", 0.0733]]}}, "values": {"formation_energy_eV_per_atom": -0.887, "energy_above_hull_meV_per_atom": 23, "cohesive_energy_eV_per_atom": 3.47, "band_gap_eV": 0.0, "states_at_fermi_level_per_eV_per_atom": 0.06, "unenhanced_sommerfeld_coefficient_mJ_per_K2_per_mol_of_atoms": 0.15, "density_g_per_cm3": 5.22, "volume_Å3_per_atom": 19.91, "magnetic_order": "none", "formation_energy_with_spin_orbit_eV_per_atom": -0.894, "band_gap_with_spin_orbit_eV": 0.0, "states_at_fermi_level_with_spin_orbit_per_eV_per_atom": 0.04, "dimensions_of_bonding": 3, "is_polar": false, "nearest_neighbours_Å": {"Au–P": 2.39, "Zn–P": 2.48, "Ca–P": 2.97}, "neighbours": {"Ca": "6 P (3 at 2.97 and 3 at 3.13 Å) and 3 Au at 3.13 Å [CaP₆ octahedron, angles 83 to 94°]", "Au": "3 P at 2.39 Å [AuP₃ trigonal plane]", "Zn": "4 P at 2.48 Å and 3 Zn at 3.00 Å [ZnP₄ tetrahedron, angles 106 to 113°]", "P1": "3 Au at 2.39 Å and 6 Ca at 3.13 Å", "P2": "4 Zn at 2.48 Å and 3 Ca at 2.97 Å"}, "shortest_distances_of_other_pairs_Å": {"Ca–Zn": 3.41}, "lowest_mixture_of_other_formulas": [{"formula": "CaZn2P2", "space_group": "P-3m1", "share_of_atoms": 0.625, "formation_energy_eV_per_atom": -0.847, "structure_is_from": "the Materials Project"}, {"formula": "CaAuP", "space_group": "P6_3/mmc", "share_of_atoms": 0.375, "formation_energy_eV_per_atom": -1.014, "structure_is_from": "the Materials Project"}], "energy_above_that_mixture_meV_per_atom": 23}, "notes_on_the_results": {"notes": ["The states at the Fermi level are averaged over about 0.1 eV. Its bands overlap so little that this average may be what gives it most of them, so they and the Sommerfeld coefficient are only rough.", "Through its 6 P, Ca shares a face with 1 Ca, edges with 6 Ca, 3 Au and 3 Zn, and corners with 6 Ca (Ca–P–Ca 135°), 3 Au and 6 Zn. Through its 3 P, Au shares edges with 6 Ca, and corners with 6 Ca and 6 Au (Au–P–Au 120°). Through its 4 P, Zn shares edges with 3 Ca and 3 Zn, and corners with 6 Ca and 6 Zn (Zn–P–Zn 113°).", "The formation energy is relative to fcc Ca, fcc Au, hcp Zn and black P (measured enthalpies usually start from red P or else from white P, which lies higher).", "No lower state came from starting with parallel spins.", "It has no gap, as the valence and conduction bands overlap, by at least 0.11 eV.", "With spin–orbit coupling any gap is at most 0.05 eV.", "Its bands, in r²SCAN, touch or overlap only slightly, and that functional can close a real gap."]}, "run_times": {"relaxation_and_ground_state": ["The learned potential PET-MAD, first guess at the structure, which DFT may not use (16 atoms): 16 s on 4 vCPUs (AMD EPYC).", "r²SCAN single point, 4 runs (16 atoms): from 14 s (162 k-points, light settings) to 26 s (162 k-points, spin-polarised, light settings) on 4 vCPUs (AMD EPYC), summing to 89 s.", "r²SCAN single point (16 atoms, 432 k-points): 9 s on 16 vCPUs (AMD EPYC).", "r²SCAN relaxation (16 atoms, 162 k-points, 5 steps): 12 s on 16 vCPUs (AMD EPYC).", "r²SCAN single point with band energies, 3 runs (16 atoms, 200 k-points): from 13 s (bands at 40 k-points) to 18 s (bands at 219 k-points) on 16 vCPUs (AMD EPYC), summing to 47 s.", "r²SCAN single point with density of states (16 atoms, 98 k-points, 784-point k-mesh for the density of states): 12 s on 16 vCPUs (AMD EPYC).", "r²SCAN+SOC single point with density of states (16 atoms, 98 k-points, 784-point k-mesh for the density of states): 2.3 min on 16 vCPUs (AMD EPYC).", "r²SCAN+SOC single point with band energies (16 atoms, 98 k-points, bands at 8 k-points): 21 s on 16 vCPUs (Intel Xeon).", "Together these used 70 vCPU-minutes."]}}